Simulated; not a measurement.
{"formula": "C18H12N2O", "space_group": "Pc", "property": "Bader charges", "method": {"name": "r²SCAN+rVV10, with Bader's analysis of the density", "program": "our DFT code", "known_error": "In our tests on over 100 crystals, our DFT code's and VASP's mean charges of an element differed by 0.01 e in the median, and by about 0.3 e at most, in perchlorates, where our DFT code's match a calculation with all the electrons."}, "notes": ["Sites are numbered by element in the order of the structure's list, and are given only where an element's atoms differ by 0.05 e or more.", "A Bader charge is not an oxidation state: in a salt it's usually smaller, and in an alloy it also counts how the atoms share the space.", "Our own script averages the atoms' charges, and gives any maximum of the density on a bond between two like atoms of a non-metal or metalloid to those atoms.", "The remaining notes are on the crystal's structure and ground state.", "In a crystal of molecules, the gap in r²SCAN+rVV10 was typically 35 to 45% narrower than by G₀W₀ in our tests."], "values": {"mean_charges_e": {"C": 0.16, "H": 0.08, "O": -1.23, "N": -1.3}, "charges_of_unlike_sites_e": {"C1": -0.03, "C2": -0.01, "C3": 1.42, "C4": 0.66, "C5": -0.04, "C6": -0.03, "C7": -0.05, "C8": -0.02, "C9": -0.04, "C10": -0.01, "C11": -0.01, "C12": -0.03, "C13": -0.03, "C14": -0.04, "C15": 0.4, "C16": 0.52, "C17": -0.03, "C18": 0.29, "H1": 0.08, "H2": 0.05, "H3": 0.08, "H4": 0.06, "H5": 0.1, "H6": 0.08, "H7": 0.07, "H8": 0.07, "H9": 0.07, "H10": 0.13, "H11": 0.06, "H12": 0.07}, "mean_basin_volumes_Å3": {"C": 10.3, "H": 6.3, "O": 17.3, "N": 13.6}}, "structure": {"cell": {"a": 5.376, "b": 9.494, "c": 12.332, "beta": 100.55}, "sites": [["C", "2a", 0, -0.0079, 0], ["C", "2a", 0.0443, 0.1057, 0.0719], ["C", "2a", 0.1562, 0.2437, 0.3061], ["C", "2a", 0.1717, 0.3622, 0.3816], ["C", "2a", 0.2159, 0.3257, 0.6944], ["C", "2a", 0.2491, 0.2148, 0.7674], ["C", "2a", 0.376, 0.4566, 0.1222], ["C", "2a", 0.4002, 0.4325, 0.7005], ["C", "2a", 0.4696, 0.2073, 0.8485], ["C", "2a", 0.5546, 0.3533, 0.128], ["C", "2a", 0.6187, 0.4275, 0.7855], ["C", "2a", 0.6504, 0.3118, 0.8579], ["C", "2a", 0.6604, 0.0845, 0.5893], ["C", "2a", 0.7041, 0.0287, 0.162], ["C", "2a", 0.7645, 0.3514, 0.2154], ["C", "2a", 0.8003, 0.4604, 0.2937], ["C", "2a", 0.807, 0.1026, 0.5083], ["C", "2a", 0.8956, 0.1235, 0.1517], ["H", "2a", 0.1162, 0.0216, 0.4376], ["H", "2a", 0.0486, 0.3319, 0.6302], ["H", "2a", 0.109, 0.1317, 0.761], ["H", "2a", 0.1924, 0.1808, 0.0662], ["H", "2a", 0.2131, 0.4554, 0.0554], ["H", "2a", 0.3365, 0.3635, 0.4478], ["H", "2a", 0.4994, 0.1165, 0.9029], ["H", "2a", 0.5377, 0.2722, 0.0658], ["H", "2a", 0.5093, 0.1576, 0.596], ["H", "2a", 0.5881, 0.0452, 0.2242], ["H", "2a", 0.7664, 0.1892, 0.4506], ["H", "2a", 0.8204, 0.3059, 0.9202], ["O", "2a", 0.3146, 0.1489, 0.3146], ["N", "2a", 0.0054, 0.4616, 0.3775], ["N", "2a", 0.9389, 0.2429, 0.225]], "relaxed_in": "r²SCAN+rVV10", "starting_structure": "a measured one from the Crystallography Open Database"}, "ground_state": {"method": "r²SCAN+rVV10", "program": "our DFT code", "energy_above_hull_meV_per_atom": 199, "magnetic_order": "none"}, "notes_on_the_results": {"notes": ["The remaining notes are on the crystal's structure and ground state.", "Its volume ends 6% smaller than in the measured structure from which it began. The calculation leaves out thermal and zero-point expansion."]}, "run_times": {"this_property": ["Our DFT code, r²SCAN+rVV10 single point with Bader charges (66 atoms, 72 k-points): 66 s on 16 vCPUs (Intel Xeon)."]}}